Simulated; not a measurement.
{"formula": "Cs3Te22", "space_group": "I4/m", "property": "electric field gradients and quadrupole couplings", "method": {"name": "r²SCAN+rVV10", "program": "dft", "known_error": "In our tests on 74 crystals, 83 quadrupole couplings of various elements lay typically 10% from the measured ones, and within 25% four times in five, though small ones can be far off."}, "notes": ["The gradients are for atoms at rest. Vzz is the tensor's principal value of largest size. A coupling is the size of eQVzz/h, for the isotope's tabulated quadrupole moment Q (Stone, IAEA, INDC(NDS)-0833, 2021). A site's number counts its element's sites in the structure's order.", "Spin–orbit coupling is left out, which can move the gradients at and beside Te. In our tests it moved some heavy elements' by next to nothing, and Bi's in Bi₂Se₃ by over half."], "caution": "Some of these results are doubtful; see the notes after them.", "structure": {"cell": {"a": 9.53, "c": 20.587}, "sites": [["Cs", "2a", 0, 0, 0], ["Cs", "4e", 0, 0, 0.3251], ["Te", "4c", 0, 0.5, 0], ["Te", "8h", 0.3062, 0.3967, 0], ["Te", "16i", 0.1025, 0.2994, 0.1923], ["Te", "16i", 0.1387, 0.7125, 0.1158]], "relaxed_in": "r²SCAN+rVV10", "starting_structure": "a calculated one from the Materials Project"}, "values": {"sites": {"Cs1": {"Vzz_1e21_V_per_m2": -1.65, "asymmetry": 0.0, "Vzz_axis": "along c", "isotope": "133Cs", "quadrupole_coupling_size_MHz": 0.137, "highest_NQR_line_MHz": 0.029}, "Cs2": {"Vzz_1e21_V_per_m2": -0.49, "asymmetry": 0.0, "Vzz_axis": "along c", "isotope": "133Cs", "quadrupole_coupling_size_MHz": 0.04, "highest_NQR_line_MHz": 0.009}, "Te1": {"Vzz_1e21_V_per_m2": 33.3, "asymmetry": 0.54}, "Te2": {"Vzz_1e21_V_per_m2": -58.3, "asymmetry": 0.84}, "Te3": {"Vzz_1e21_V_per_m2": -73.4, "asymmetry": 0.32}, "Te4": {"Vzz_1e21_V_per_m2": -85.9, "asymmetry": 0.15}}}, "ground_state": {"method": "r²SCAN+rVV10", "program": "dft", "energy_above_hull_meV_per_atom": 12, "magnetic_order": "none"}, "notes_on_the_results": {"notes": ["At Te1, Te2, Te3 and Te4, a coarser mesh of k-points may change the gradient by up to a quarter, or by 0.04 × 10²¹ V/m² where it is small.", "Where the asymmetry is near 1, Vzz's sign and axis say little."]}, "run_times": {"this_property": ["r²SCAN+rVV10 single point with electric field gradients, 2 runs (25 atoms): 24 s (75 k-points) and 49 s (128 k-points) on 16 vCPUs (AMD EPYC)."]}}